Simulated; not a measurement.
{"formula": "Cu2MgSnS4", "space_group": "I-42m", "property": "point defect", "of": {"defect": "Al on Mg's site"}, "method": {"name": "r²SCAN supercell at one k-point, searched from several starting structures in PBEsol, corrected for its size, and set against HSE06's band edges", "program": "VASP 6.6.1, with our DFT code for the band edges and the permittivity, and pydefect 0.10.1 for the correction"}, "notes": ["Charges from +1 to −1 were calculated, in a supercell of 48 atoms whose images lie 10.3 Å apart. There, at one mean-value k-point, away from Γ, VASP relaxed eleven defect structures with PBEsol, and then, with r²SCAN, the best at each charge that the defect held. A relaxation stops, often at its first step in the second functional, once it is predicted to gain under 4 meV more in the first or 8 meV in the second, and that gain is counted. One that runs out of steps may have up to 50 meV left. The size correction (after Kumagai and Oba) uses a static permittivity of 9.9 to 10.2 by axis.", "Only the nearest neighbours are listed, so longer bonds may be left out.", "The remaining notes are on the crystal's structure and ground state.", "r²SCAN puts Cu's and Ag's filled d levels too high, so such a compound's gap is typically 0.6 to 1.1 eV too narrow, and can close."], "caution": "Some of these results are doubtful; see the notes after them.", "values": {"host_band_gap_eV": 1.48, "stable_charges": [1, 0], "further_charges_may_be_stable": true, "transition_levels": [{"charges": "+1/0", "above_valence_band_eV": null, "below_conduction_band_eV": null}], "formation_energy_with_fermi_level_at_valence_band_top_eV": {"+1": -0.32, "0": null}, "formation_energy_with_fermi_level_in_mid_gap_eV": 0.42, "growth_for_these_energies": {"favours_the_defect": "most", "chemical_potentials_from_elements_at_0_K_eV": {"Al": -2.21, "Mg": -2.52}, "in_equilibrium_with": ["the phases into which the crystal would decompose, in its place", "solid MgS from the Materials Project", "solid SnS from the Materials Project", "solid Cu₃SnS₄ from Alexandria", "solid CuAlS₂ from the Materials Project"]}}, "structure": {"cell": {"a": 5.523, "c": 10.813}, "sites": [["Cu", "4d", 0, 0.5, 0.25], ["Mg", "2a", 0, 0, 0], ["Sn", "2b", 0, 0, 0.5], ["S", "8i", 0.2484, 0.2484, 0.3641]], "relaxed_in": "r²SCAN", "starting_structure": "a calculated one, made by putting other elements into a structure from the Materials Project or the Crystallography Open Database and relaxing it with the learned potential PET-OMat"}, "ground_state": {"method": "r²SCAN", "program": "our DFT code", "energy_above_hull_meV_per_atom": 19, "magnetic_order": "none"}, "notes_on_the_results": {"notes": ["Aligned by the mean electrostatic potential, HSE06's valence-band top lies 0.73 eV below r²SCAN's, and its conduction-band bottom 0.11 eV above r²SCAN's, whose gap is 0.64 eV with the supercell's settings. These values leave out spin–orbit coupling, which narrows the ground state's gap by 0.03 eV. Unless it is said below, a deep level stays put while those edges move, so its depth changes by that edge's shift.", "The level (+1/0) isn't settled: at a charge of 0, the search for a trapped electron found only one that has at most a quarter of its orbital on any one atom, and whose depth this method can't give. It isn't known whether the defect can turn negative.", "At a charge of +1, it has 4 S at 2.31 Å, where Mg had 4 S at 2.45 Å.", "These energies put the crystal 19 meV per atom above its competing phases of other formulas, which is within the functional's error, so it is taken as level with them, which narrows the chemical potentials' range or fixes them.", "These further numbers aren't settled. By r²SCAN's own states, at +1, 0 and −1, (+1/0) lies 0.04 eV inside the conduction band. A carrier in a wide orbital is counted from its band edge there, and moves with it from r²SCAN to HSE06. The energy of an electron in a wide orbital depends on the cell. At its one k-point, the perfect crystal's lowest empty level lies 0.64 eV above the conduction-band bottom. At a charge of 0 the search for a trapped electron found one that is bound by 0.27 eV, but only 23% of it lies on its leading atom. The distortion that traps the electron costs 0.33 eV, so that its light would peak at 0.88 eV.", "These numbers aren't settled, and are only for information. With the Fermi level at the valence-band top, the formation energy came out at 1.13 eV or less at a charge of 0. A bound isn't a run's energy, but that of the next charge with a weakly bound carrier added.", "With the Fermi level at the valence-band top, the formation energy is 2.65 eV at a charge of −1. By these runs that charge is never stable, and in a larger cell the defect may not keep it.", "With the Fermi level less than 0.32 eV above the valence-band top its energy is below zero, so it would form until it had pushed the Fermi level back."], "on_the_method": {"known_error": "Twenty donors' levels were 0.15 eV from measured ones on average, but the seven deeper than 0.1 eV were 0.4 off and the worst 1.4; formation energies were 0.5 eV off for Schottky and Frenkel pairs, nearly all in halides, and a like calculation of neutral oxygen vacancies was 0.8 eV off."}}, "run_times": {"this_property": ["Our DFT code, HSE06 single point with band energies (8 atoms, 5×5×5 k-mesh, bands at 1 k-point): 47 s on 16 vCPUs (AMD EPYC).", "Our DFT code, r²SCAN single point with band energies (8 atoms, 147 k-points, bands at 4 k-points): 9 s on 4 vCPUs (AMD EPYC).", "Our DFT code, r²SCAN DFPT Γ-point phonons, permittivity and Born charges with their ground state (8 atoms, 245 k-points, 980-point k-mesh for the density and further k-points of its own for the field's response): 80 s on 16 vCPUs (AMD EPYC).", "pydefect, finite-size charge corrections, 13 runs: 2 to 3 s each on 4 vCPUs, summing to 28 s.", "Its runs, timed or not, include those on the perfect crystal, and any on an element, but not those behind its hull of competing phases."]}}